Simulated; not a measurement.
{"formula": "TiZn", "space_group": "Pmma", "property": "magnetic ordering temperature, exchange couplings and magnons", "method": {"name": "r²SCAN linear response, with a classical Monte Carlo", "program": "The DFT code and UppASD 6.0.2"}, "notes": ["These values belong to the calculated collinear order, which may well not be the real one, and another order would have others.", "The spins are turned slightly, with all the electrons free to relax, and the energy is mapped on E = −Σ J e·e over pairs of unit vectors, so a positive J favours parallel spins.", "The model leaves out anisotropy, which can hold a collinear order against a small gain.", "The Curie–Weiss temperature is much rougher than an ordering temperature, and can have the wrong sign where couplings compete.", "A coupling's neighbours are the number of such pairs that an atom of its first site has, on average.", "The remaining notes are on the crystal's structure and ground state.", "r²SCAN can give a metal moments that are too large, or that the real one lacks, and can choose the wrong order."], "caution": "Some of these results are doubtful; see the notes after them.", "values": {"neel_temperature_K": null, "mean_field_temperature_K": null, "curie_weiss_temperature_K": 353, "model_keeps_the_order": false, "magnon_bandwidth_meV": null, "mean_spins_with_what_they_induce_μB": {"Ti": 1.13}, "chief_couplings": [{"pair": "Ti–Ti", "distance_Å": 2.8, "neighbours": 2, "spins": "parallel", "J_meV": 55.3}, {"pair": "Ti–Ti", "distance_Å": 2.93, "neighbours": 2, "spins": "parallel", "J_meV": 20.8}, {"pair": "Ti–Ti", "distance_Å": 3.78, "neighbours": 2, "spins": "opposed", "J_meV": 2.8}, {"pair": "Ti–Ti", "distance_Å": 4.05, "neighbours": 4, "spins": "parallel", "J_meV": -14.8}, {"pair": "Ti–Ti", "distance_Å": 4.46, "neighbours": 2, "spins": "parallel", "J_meV": -11.6}, {"pair": "Ti–Ti", "distance_Å": 5.33, "neighbours": 4, "spins": "parallel", "J_meV": 5.4}, {"pair": "Ti–Ti", "distance_Å": 5.86, "neighbours": 2, "spins": "parallel", "J_meV": 6.8}]}, "structure": {"cell": {"a": 4.458, "b": 2.929, "c": 4.742}, "sites": [["Ti", "2e", 0.25, 0, 0.1786], ["Zn", "2f", 0.25, 0.5, 0.6717]], "relaxed_in": "r²SCAN", "starting_structure": "a calculated one from the Open Quantum Materials Database"}, "ground_state": {"method": "r²SCAN", "program": "dft", "energy_above_hull_meV_per_atom": 25, "magnetic_order": "antiferromagnetic"}, "notes_on_the_results": {"notes": ["In this calculation it is a metal.", "All of one atom's couplings add up to: Ti +114 meV. In such a sum each counts as positive where it favours this order. The model fades them out between 12 and 24 Å, and each sum is of the faded ones, though the chief couplings are given whole. In the model, parallel spins lie 11 meV per spin above this order, with the structure held.", "Cooled in UppASD, the model ends in another collinear order, 6.9 meV per spin below this order. That gain is 10.7% of the cooled state's energy. In that state the Ti–Ti pairs at 2.93 Å that are parallel in this order have a mean cosine of −1.00, and the Ti–Ti pairs at 4.05 Å that are parallel in this order have a mean cosine of −1.00.", "In a classical Monte Carlo (UppASD) the cooled state orders at 287 K, against 494 K in mean field. Since that state isn't the collinear order that was calculated, neither of its temperatures is given as a value. Couplings from small turns may not hold so far from the calculated order, so they suggest only that turning some spins would lower it. Moments this small change their size as they turn, which the model leaves out, so the temperatures may be wrong by a factor of two or more.", "The response is on a k-mesh of 918 points, with a smearing of 0.1 eV.", "A metal's distant couplings converge slowly. In our test on 142 metals of up to 16 atoms, by the force theorem, a k-mesh 1.5 times as fine, with the couplings faded out by 36 Å, changed the mean-field temperature by a median 1%. It changed those stiffnesses and magnon speeds that we would give as values by a median 3%, and one in ten by over 14%, and it reversed the order's stability against small turns in 9 of the metals.", "The remaining notes are on the crystal's structure and ground state.", "The crystal lies 25 meV per atom above another structure of this formula, one built by analogy with a form of TiHg, in space group P4/mmm."]}, "run_times": {"this_property": ["r²SCAN single point (8 atoms, 112 k-points, spin-polarised, light settings): 9 s on 4 vCPUs (Intel Xeon).", "r²SCAN single point with exchange couplings (8 atoms, 918 k-points, spin-polarised): 15 min on 8 vCPUs (Intel Xeon).", "UppASD, classical Heisenberg Monte Carlo temperature scan with the model's ground state (4 spins and 3,724 couplings per cell, supercells of some thousands of spins): 11 min on 4 vCPUs (AMD EPYC).", "Together these used 2.7 vCPU-hours."]}}